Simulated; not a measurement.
{"material": "Pd(001) on LaScO₃(100) (orthorhombic perovskite structure)", "family": "metal films on oxides and halides", "design": {"metal": "Pd(001)", "substrate": "LaScO3(100)"}, "interface": "Pd(001) on LaScO₃(100) (orthorhombic perovskite structure)", "metal_structure": "fcc", "model": "A clean film on a clean face, at 0 K. It is strained to a common cell with at least six of its atoms to a layer, and never to a smaller one or a multiple of that, even where the two lattices match, so it usually meets the face at many different sites. The work of adhesion is the work to part them, or twice the metal's surface energy if that is less. The contact angle follows from it by the Young–Dupré equation.", "method": "r²SCAN+rVV10 with PAW at 450 eV, in the DFT code. The learned potential PET-MAD searched for the face's reconstruction and the film's placing, and DFT relaxed the lowest that it found, with the ceramic's lower half held and the film's outer layers rigid. There is no dipole correction. Each material's crystal and surface energy, and an insulator's band edges, were calculated once beforehand, and aren't among this design's timed runs.", "check_against_measurements": {"summary": "The work of adhesion was compared with published wetting, mostly read at second hand (Harding 1970, Ogino 1973, Li 1992, Gladkikh 2015, and others). Nearly all is of liquid drops, whose works were divided by 0.78, the median ratio of the liquids' measured tensions to the calculated surface energies. On 46 pairs, changes were 0.73 J/m² off, against 0.84 for predicting none, but changes of substrate alone were no better than predicting none, and Fe, Co and Ni on silica came out about 1 J/m² too low. So the least change is supported only for a change of metal. A single contact angle, fitted to all pairs, does better, at 0.60. Pairs that reacted in the laboratory were left out, though some are allowed here, such as Ti on MgO. The angle was not scored, and the height and the barrier are unchecked. Three pairs that were found later, on Y₂O₃ and BaTiO₃, were missed by 0.4 to 0.6 J/m², and leave those figures nearly as they are. Only 16 of the listed crystals were compared, so the rest are unchecked, as are films of Sb, Bi and compounds.", "properties": {"work of adhesion": {"bar": "missed, with an error in a change of 0.73 J/m² where at most 0.45 was allowed, and 73% of signs right where 80% were needed", "least_change_taken_as_resolved": "0.8 J/m²"}}, "failed": {"a work of adhesion's change between two substrates": "an error in a change of 0.68 J/m², against a bar of 0.45 and 0.60 for predicting no change"}}, "work_of_adhesion_J_per_m2": 1.55, "work_to_part_J_per_m2": 1.55, "work_to_part_before_sides_relax_J_per_m2": 1.79, "work_to_part_by_PET_MAD_J_per_m2": 1.13, "given_back_as_sides_relax_J_per_m2": {"film": 0.05, "ceramic": 0.19}, "contact_angle_degrees": 105, "metal_surface_energy_J_per_m2": 2.1, "ceramic_surface_energy_mean_of_both_faces_J_per_m2": 1.45, "first_layer_above_highest_ceramic_atom_angstrom": 1.76, "first_layer_to_nearest_ceramic_atom": {"Pd–O": {"least_angstrom": 2.04, "mean_angstrom": 2.6, "film_atoms": 6, "film_atoms_near_the_least": 3, "near_means_within_angstrom": 0.35}, "Pd–La": {"least_angstrom": 3.05, "mean_angstrom": 3.28, "film_atoms": 6, "film_atoms_near_the_least": 5, "near_means_within_angstrom": 0.35}, "Pd–Sc": {"least_angstrom": 3.0, "mean_angstrom": 3.26, "film_atoms": 6, "film_atoms_near_the_least": 5, "near_means_within_angstrom": 0.35}}, "in_the_top_angstrom_of_a_cell_of_the_bare_face": "4 O, 1 La and 2 Sc", "area_angstrom2": 45.7, "film_principal_strains": [0.0292, -0.0223], "angle_as_laid_between_film_shortest_in_plane_bond_and_face_shortest_repeat_degrees": 0.0, "k_mesh": [5, 3, 1], "electron_barrier_with_HSE06_edges_eV": 2.93, "ceramic_HSE06_gap_on_its_mesh_eV": 5.86, "barrier_range_over_the_middle_atoms_eV": 0.2, "barrier_definition": "The bulk's HSE06 conduction edge, lined up on the electrostatic potential at the slab's middle atoms, less the slab's r²SCAN+rVV10 Fermi level. The range is the span of those atoms' line-ups. That span is between single sites of a thin, relaxed slab, and isn't the mean's error. In 173 test designs the innermost atoms alone moved the mean by at most about 0.25 eV.", "bulk_HSE06_and_r2SCAN_edges_seconds_on_16_CPUs": 309, "crystals": ["LaScO₃ is indexed in Pnma, with a = 5.776 Å, b = 8.071 Å, c = 5.665 Å, as DFT relaxed it. It started from the Crystallography Open Database's entry 1532823, which PET-MAD relaxed first."], "structure_relaxed_by_PET_MAD": {"cell_angstrom": [[0.0, 5.665, 0.0], [-8.071, 0.0, 0.0], [0.0, 0.0, 29.155]], "elements": ["O", "O", "La", "O", "Sc", "Sc", "O", "La", "O", "O", "O", "O", "La", "O", "Sc", "Sc", "O", "La", "O", "O", "O", "O", "La", "O", "Sc", "Sc", "O", "La", "O", "O", "O", "O", "La", "O", "Sc", "Sc", "O", "La", "O", "O", "Pd", "Pd", "Pd", "Pd", "Pd", "Pd", "Pd", "Pd", "Pd", "Pd", "Pd", "Pd", "Pd", "Pd", "Pd", "Pd", "Pd", "Pd", "Pd", "Pd", "Pd", "Pd", "Pd", "Pd"], "positions_angstrom": [[-4.155, 0.891, 5.501], [-7.952, 0.891, 5.5], [-2.018, 0.109, 6.211], [-6.054, 3.338, 6.114], [-7.97, 2.668, 6.434], [-4.138, 2.668, 6.433], [-2.018, 2.457, 6.499], [-6.055, 5.635, 6.536], [-3.653, 4.466, 7.526], [-0.382, 4.466, 7.526], [-4.447, 1.719, 8.154], [-7.659, 1.718, 8.153], [-2.019, 2.933, 8.971], [-6.054, 5.099, 9.076], [-8.049, 5.636, 9.234], [-4.059, 5.636, 9.233], [-2.018, 0.529, 9.326], [-6.054, 2.774, 9.602], [-3.618, 3.99, 10.446], [-0.418, 3.99, 10.446], [-4.44, 1.149, 10.981], [-7.659, 1.156, 10.971], [-2.021, 5.599, 11.851], [-6.05, 3.353, 12.043], [-0.023, 2.818, 12.176], [-4.013, 2.812, 12.181], [-2.017, 2.263, 12.328], [-6.06, 0.07, 12.431], [-3.594, 4.528, 13.349], [-0.428, 4.56, 13.298], [-4.373, 1.649, 13.904], [-7.707, 1.634, 13.875], [-2.029, 2.822, 14.814], [-6.044, 5.223, 14.799], [-0.036, 5.592, 15.061], [-3.994, 5.584, 15.087], [-2.019, 0.525, 15.355], [-6.05, 2.829, 15.229], [-3.843, 3.775, 16.056], [-0.136, 3.72, 15.857], [-5.019, 1.132, 17.766], [-2.298, 1.026, 17.645], [-7.677, 1.131, 17.784], [-5.041, 4.008, 17.828], [-2.326, 3.875, 17.832], [-7.723, 3.997, 17.808], [-6.368, 2.531, 19.761], [-3.669, 2.478, 19.746], [-0.998, 2.488, 19.751], [-6.371, -0.32, 19.745], [-3.664, -0.293, 19.768], [-0.997, -0.315, 19.762], [-5.025, 1.096, 21.709], [-2.335, 1.096, 21.709], [-7.716, 1.096, 21.709], [-5.025, 3.928, 21.709], [-2.335, 3.928, 21.709], [-7.716, 3.928, 21.709], [-6.371, 2.512, 23.655], [-3.68, 2.512, 23.655], [-0.99, 2.512, 23.655], [-6.371, -0.32, 23.655], [-3.68, -0.32, 23.655], [-0.99, -0.32, 23.655]]}, "structure_relaxed_by_DFT": {"cell_angstrom": [[0.0, 5.665, 0.0], [-8.071, 0.0, 0.0], [0.0, 0.0, 29.155]], "elements": ["O", "O", "La", "O", "Sc", "Sc", "O", "La", "O", "O", "O", "O", "La", "O", "Sc", "Sc", "O", "La", "O", "O", "O", "O", "La", "O", "Sc", "Sc", "O", "La", "O", "O", "O", "O", "La", "O", "Sc", "Sc", "O", "La", "O", "O", "Pd", "Pd", "Pd", "Pd", "Pd", "Pd", "Pd", "Pd", "Pd", "Pd", "Pd", "Pd", "Pd", "Pd", "Pd", "Pd", "Pd", "Pd", "Pd", "Pd", "Pd", "Pd", "Pd", "Pd"], "positions_angstrom": [[-4.155, 0.891, 5.501], [-7.952, 0.891, 5.5], [-2.018, 0.109, 6.211], [-6.054, 3.338, 6.114], [-7.97, 2.668, 6.434], [-4.138, 2.668, 6.433], [-2.018, 2.457, 6.499], [-6.055, 5.635, 6.536], [-3.653, 4.466, 7.526], [-0.382, 4.466, 7.526], [-4.447, 1.719, 8.154], [-7.659, 1.718, 8.153], [-2.019, 2.933, 8.971], [-6.054, 5.099, 9.076], [-8.049, 5.636, 9.234], [-4.059, 5.636, 9.233], [-2.018, 0.529, 9.326], [-6.054, 2.774, 9.602], [-3.618, 3.99, 10.446], [-0.418, 3.99, 10.446], [-4.438, 1.15, 10.98], [-7.677, 1.155, 10.974], [-2.027, 5.605, 11.84], [-6.058, 3.341, 12.068], [-0.033, 2.819, 12.17], [-4.017, 2.817, 12.171], [-2.026, 2.274, 12.315], [-6.066, 0.066, 12.415], [-3.61, 4.526, 13.335], [-0.441, 4.551, 13.293], [-4.38, 1.651, 13.897], [-7.732, 1.639, 13.877], [-2.049, 2.83, 14.799], [-6.062, 5.22, 14.774], [-0.053, 5.593, 15.039], [-4.013, 5.589, 15.064], [-2.035, 0.515, 15.34], [-6.064, 2.848, 15.177], [-3.869, 3.782, 16.0], [-0.16, 3.732, 15.839], [-4.997, 1.099, 17.738], [-2.285, 1.026, 17.588], [-7.658, 1.095, 17.766], [-5.002, 3.975, 17.809], [-2.304, 3.889, 17.837], [-7.69, 3.957, 17.791], [-6.337, 2.525, 19.718], [-3.64, 2.458, 19.698], [-0.972, 2.473, 19.704], [-6.34, -0.347, 19.716], [-3.638, -0.296, 19.726], [-0.971, -0.321, 19.719], [-4.998, 1.085, 21.64], [-2.308, 1.085, 21.64], [-7.689, 1.085, 21.64], [-4.998, 3.917, 21.64], [-2.308, 3.917, 21.64], [-7.689, 3.917, 21.64], [-6.344, 2.501, 23.586], [-3.653, 2.501, 23.586], [-0.963, 2.501, 23.586], [-6.344, -0.332, 23.586], [-3.653, -0.332, 23.586], [-0.963, -0.332, 23.586]]}, "run_times": ["search of a film's placings with PET-MAD (64 atoms): 62 s on 16 vCPUs (AMD EPYC).", "r²SCAN+rVV10 relaxation of a slab, 5 runs (24 to 64 atoms): 27 to 172 s each on 16 vCPUs (AMD EPYC).", "r²SCAN+rVV10 levels of a slab (64 atoms): 45 s on 16 vCPUs (AMD EPYC)."]}